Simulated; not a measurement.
{"formula": "Ba6PtAg3", "space_group": "P2_1/c", "property": "plasma frequency and Fermi velocity", "method": {"name": "r²SCAN", "program": "The DFT code and BoltzTraP2 26.3.1", "known_error": "In our tests on 28 metals, its plasma frequencies missed the measured ones by 13% in the median and were mostly too high, most of all in the magnets Fe and FeSn, at 1.7 and 2.6 times the measured."}, "notes": ["BoltzTraP2 interpolated the bands from 3856 irreducible k-points. The sums over the Fermi surface are at 300 K, without spin–orbit coupling. The plasma frequency is Drude's, unscreened. All electrons are taken to have one mean free path λ, which isn't calculated. Correlations that make electrons heavier are left out."], "structure": {"cell": {"a": 8.072, "b": 8.857, "c": 14.214, "beta": 122.9}, "sites": [["Ba", "4e", 0.0935, 0.0452, 0.2418], ["Ba", "4e", 0.2367, 0.6908, 0.0727], ["Ba", "4e", 0.3813, 0.1718, 0.0663], ["Pt", "2a", 0, 0, 0], ["Ag", "2d", 0.5, 0, 0.5], ["Ag", "4e", 0.3068, 0.1103, 0.757]], "relaxed_in": "r²SCAN", "starting_structure": "a calculated one from the Alexandria database"}, "values": {"plasma_frequency_eV": 1.74, "rms_fermi_velocity_1e5_m_per_s": 2.68, "resistivity_times_mean_free_path_1e-16_ohm_m2": 46.4, "lowest_plasma_frequency_eV": 1.44, "highest_plasma_frequency_eV": 1.98, "resistivity_times_mean_free_path_along_best_axis_1e-16_ohm_m2": 38.2, "resistivity_times_mean_free_path_along_worst_axis_1e-16_ohm_m2": 61.8}, "ground_state": {"method": "r²SCAN", "program": "dft", "energy_above_hull_meV_per_atom": 50, "magnetic_order": "none"}, "notes_on_the_results": {"notes": ["The plasma frequency is 1.98 eV along b, 1.77 at 16° from a and 1.44 at 16° from the normal to the ab plane, with a root mean square of 1.74. On their own k-mesh, these sums have 0.69 states per eV and atom at the Fermi level.", "The resistivity times λ is 38.2 × 10⁻¹⁶ Ω m² along b, 44.9 at 17° from a and 61.8 at 17° from the normal to the ab plane, with a harmonic mean of 46.4."]}, "run_times": {"this_property": ["r²SCAN single point with band energies, 16 runs (20 atoms, 60 k-points): from 27 s (bands at 77 k-points) to 12 min (bands at 771 k-points) on 16 vCPUs, summing to 62 min.", "BoltzTraP2, band interpolation and Boltzmann transport, 5 runs (20 atoms): from 2 s (10 bands, 33 irreducible k-points) to 10 s (12 bands, 1,410 irreducible k-points) on 4 vCPUs (AMD EPYC), summing to 20 s.", "BoltzTraP2, band interpolation and Boltzmann transport (20 atoms, 12 bands, 3,856 irreducible k-points): 36 s on 32 vCPUs (Intel Xeon).", "Together these used 17 vCPU-hours."]}}